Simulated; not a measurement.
{"formula": "PbHgBr2", "space_group": "R-3m", "property": "Bader charges", "method": {"name": "r²SCAN+rVV10, with Bader's analysis of the density", "program": "our DFT code", "known_error": "In our tests on over 100 crystals, our DFT code's and VASP's mean charges of an element differed by 0.01 e in the median, and by about 0.3 e at most, in perchlorates, where our DFT code's match a calculation with all the electrons."}, "notes": ["A Bader charge is not an oxidation state: in a salt it's usually smaller, and in an alloy it also counts how the atoms share the space.", "Our own script averages the atoms' charges, and gives any maximum of the density on a bond between two like atoms of a non-metal or metalloid to those atoms.", "The values leave out spin–orbit coupling.", "The remaining notes are on the crystal's structure and ground state.", "Without spin–orbit coupling, the gap in r²SCAN+rVV10 of a compound of Pb, Bi or Po can be far wider than the real one, as it is in PbTe and Bi₂Te₃.", "With spin–orbit coupling a gap in r²SCAN+rVV10 is usually too narrow, so it needn't be nearer the real one than the gap without."], "caution": "The crystal's structure or ground state is in some doubt; see the notes after the results.", "values": {"mean_charges_e": {"Pb": 1.17, "Hg": 0.01, "Br": -0.59}, "mean_basin_volumes_Å3": {"Pb": 25.1, "Hg": 46.1, "Br": 37.5}}, "structure": {"cell": {"a": 4.321, "c": 27.202}, "sites": [["Pb", "3a", 0, 0, 0], ["Hg", "3b", 0, 0, 0.5], ["Br", "6c", 0, 0, 0.27]], "relaxed_in": "r²SCAN+rVV10", "starting_structure": "a calculated one from the Alexandria database"}, "ground_state": {"method": "r²SCAN+rVV10", "program": "our DFT code", "energy_above_hull_meV_per_atom": 132, "magnetic_order": "none"}, "notes_on_the_results": {"notes": ["The remaining notes are on the crystal's structure and ground state.", "The crystal's strongest bonds, judged by their lengths, formed layers before its relaxation, and now form a three-dimensional network."]}, "run_times": {"this_property": ["Our DFT code, r²SCAN+rVV10 single point with Bader charges (4 atoms, 338 k-points): 13 s on 4 vCPUs (Intel Xeon)."]}}